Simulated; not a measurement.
{"formula": "SrAu5", "space_group": "P6/mmm", "property": "surface energy and work function", "of": {"face": "(1 1 -2 1)", "termination": "half a plane of Au, with SrAu4 at 1.21 Å beneath it as cut"}, "method": {"name": "r²SCAN on a slab", "program": "dft", "known_error": "In our r²SCAN tests, work functions were 0.2 eV too low on average and up to 0.7 (37 faces of 16 crystals), and five elements' mean surface energies within 21% of measurement; compounds' are untested."}, "notes": ["The surface stress is rough: in our test on one face of a metal, it went from 0.8 to 1.9 N/m with the mesh and the thickness.", "The cut leaves half of one plane on each side, and a face that ends in a whole plane can have very different values.", "The cut breaks 22.6 Au–Au (2.82 to 3.27 Å) and 22.6 Sr–Au (3.27 to 3.65 Å) bonds per nm², for the two new faces together.", "The slab is bare and stoichiometric. A learned potential (PET-OMat) chose its cut and starting positions, from which r²SCAN relaxed it. A reconstruction may have been missed, and no other thickness was tried.", "The values leave out spin–orbit coupling."], "caution": "The crystal's structure or ground state is in some doubt; see the notes after the results.", "structure": {"cell": {"a": 5.661, "c": 4.607}, "sites": [["Sr", "1a", 0, 0, 0], ["Au", "2c", "1/3", "2/3", 0], ["Au", "3g", 0.5, 0, 0.5]], "relaxed_in": "r²SCAN", "starting_structure": "a measured one from the Crystallography Open Database", "slab": {"atoms": 60, "thickness_A": 12.1, "surface_cell": {"a": 7.3, "b": 14.6, "gamma": 95.6}}}, "values": {"surface_energy_J_per_m2": 0.82, "work_function_eV": 4.08, "tensile_surface_stress_averaged_over_directions_N_per_m": 1.4, "outer_atoms_move_out_from_slab_middle_A": {"Au": -0.51}}, "ground_state": {"method": "r²SCAN", "program": "dft", "energy_above_hull_meV_per_atom": 0, "magnetic_order": "none"}, "notes_on_the_results": {"notes": ["Another cut of this face gives 0.83 J/m², as the mean of its two sides.", "The remaining notes are on the crystal's structure and ground state.", "Learned potentials relaxed some other structures of this formula and put them higher, and DFT didn't calculate them, so one may still be lower."]}, "run_times": {"this_property": ["The learned potential PET-OMat, first guess at the structure, which DFT may not use (6 atoms): 12 s on 4 vCPUs (AMD EPYC).", "The learned potential PET-OMat, screening and relaxations of candidate slabs, 4 runs (at most 112 atoms): from 32 s (1 face) to 2.3 min (12 faces) on 16 vCPUs, summing to 4.4 min.", "r²SCAN relaxation in a fixed cell, 6 runs (cell with vacuum): from 16 s (18 atoms, 49 k-points, 4 steps) to 2.6 min (60 atoms, 15 k-points, 5 steps) on 16 vCPUs (AMD EPYC), summing to 6.9 min.", "r²SCAN single point, 7 runs: from 28 s (18 atoms, 120 k-points, cell with vacuum) to 2.6 min (60 atoms, 32 k-points, cell with vacuum) on 16 vCPUs (AMD EPYC), summing to 10 min.", "r²SCAN single point, 4 runs: from 14 s (6 atoms, 1,500 k-points) to 57 s (6 atoms, 1,728 k-points) on 4 vCPUs (AMD EPYC), summing to 2.8 min.", "Together these used 5.9 vCPU-hours.", "These runs were for 6 cuts of its faces together."]}}